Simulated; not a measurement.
{"formula": "Rb2MgTlSb2", "space_group": "Ibam", "property": "orbital make-up of the electronic states", "method": {"name": "r²SCAN+rVV10, with Löwdin's projections of the states", "program": "our DFT code", "known_error": "In our tests on 61 crystals, our DFT code and VASP agreed within 0.05 eV on a centre and 1 point on a share nine times in ten, but another choice of orbitals often changes a share by 10 to 60% of itself, and typically moves a centre by 0.1 eV, or by 0.3 for an early metal's d and 0.7 for a metal's p."}, "notes": ["Our DFT code projects the states on free atoms' orbitals, made orthogonal by Löwdin's method, and our own script averages over energy, so counts and shares are approximate.", "A shell's centre is the mean energy of the middle 80% of its filled states, over all its element's atoms, and its marks are the means around their 10% and 90% points. Its count includes its share of the bonds, so a formally empty shell has one too.", "Energies are from the Fermi level, and states are counted down to −17 eV. A shell may have gaps between its marks, so its centre is a mean and needn't be a level. Weight in a distant band can pull a mark far out, and the centre too.", "Densities of states are of both spins, and are converged to about 5%, except beside narrow peaks and in dips. Those at the Fermi level are averaged over about 0.1 eV, so beside a steep edge they take in its tail.", "The empty d shell of Rb isn't projected on, though those of Ca, Sr and Ba are. So the other atoms' figures take in part of that weight, and can read up to about a fifth higher than they would beside one of those three.", "The rest of the states lies in shells that aren't named, such as most elements' outer s, or in no orbital, as between the atoms. Most metals' empty p shells aren't projected on, so their neighbours' counts and shares take in part of that weight.", "These states are calculated without spin–orbit coupling, which would split Rb 4p, Sb 5p and Tl 6p."], "structure": {"cell": {"a": 7.196, "b": 16.639, "c": 7.157}, "sites": [["Rb", "8j", 0.2298, 0.3286, 0], ["Mg", "4a", 0, 0, 0.25], ["Tl", "4b", 0.5, 0, 0.25], ["Sb", "8j", 0.2251, 0.1002, 0]], "relaxed_in": "r²SCAN+rVV10", "starting_structure": "a calculated one from the Alexandria database"}, "values": {"filled_shells": {"Rb 4p": {"electrons_per_atom": 6.0, "centre_eV": -12.5, "lower_mark_eV": -12.6, "upper_mark_eV": -12.4}, "Tl 6s": {"electrons_per_atom": 1.6, "centre_eV": -5.93, "lower_mark_eV": -9.4, "upper_mark_eV": -1.0}, "Tl 6p": {"electrons_per_atom": 1.7, "centre_eV": null, "lower_mark_eV": null, "upper_mark_eV": -1.4}, "Sb 5s": {"electrons_per_atom": 1.7, "centre_eV": -8.85, "lower_mark_eV": -10.0, "upper_mark_eV": -5.9}, "Sb 5p": {"electrons_per_atom": 4.3, "centre_eV": -1.95, "lower_mark_eV": -4.2, "upper_mark_eV": -0.9}}, "states_at_the_fermi_level_per_eV_per_atom": 0.14, "mean_states_per_eV_per_atom_in_ranges_from_the_fermi_level": {"−1.5 to 0 eV": 0.42, "−0.3 to 0 eV": 0.15, "0 to 0.3 eV": 0.13, "0 to 1.5 eV": 0.12}, "shares_at_the_fermi_level_percent": {"Sb 5p": 59, "Tl 6s": 25, "Tl 6p": 5, "Sb 5s": 1, "the rest": 11}, "states_at_the_fermi_level_per_eV_per_atom_of_its_element": {"Tl 6s": 0.2, "Tl 6p": 0.038, "Sb 5s": 0.004, "Sb 5p": 0.24}}, "ground_state": {"method": "r²SCAN+rVV10", "program": "our DFT code", "energy_above_hull_meV_per_atom": 30, "magnetic_order": "none"}, "notes_on_the_results": {"notes": ["Part of Tl 6p lies far down, among the s bands, which pull its lower mark down to −9.6 eV, and can pull its centre too, which comes out at −3.85 eV, so neither is given as a value.", "Within 1.5 eV of the Fermi level the density of states, per eV and atom and averaged over about 0.1 eV, is highest (0.90) at −1.15 eV. It stays above half of that from −2.58 to −0.93 eV, which reaches beyond those 1.5 eV. Unaveraged, it is under 0.002, as in a gap or a very light band, from about +0.80 to +1.20 eV."]}, "run_times": {"this_property": ["Our DFT code, r²SCAN+rVV10 single point with density of states (12 atoms, 6×6×6 k-mesh, 10×10×10 k-mesh for the density of states): 68 s on 16 vCPUs (Intel Xeon)."]}}